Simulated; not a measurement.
{"material": "amorphous SiO₂/largely crystalline HfO₂ with an oxide layer of 75% Pa and 25% Eu", "family": "dipole layers between amorphous silica and largely crystalline hafnia", "design": {"dopant": "Pa", "codopant": "Eu", "share": 25}, "added_cations_1e14_per_cm2": {"Eu": 1.81, "Pa": 5.44}, "method": "Learned potentials made this structure. NEP89 quenched the two films, and PET-MAD relaxed them, and then, with every mass set to 25 u, melted the middle of the stack at 5000 K, held it at 3200 K for 4.5 ps, cooled it to 1400 K in 9 ps and then to 100 K, and relaxed it. r²SCAN in VASP at 420 eV (PAW, Γ point, dipole correction) then relaxed it for up to 12 steps, towards 0.12 eV/Å. Atoms tagged 0 stayed where the potentials put them, and those tagged 2 moved as one body. A threshold shift is the vacuum step of a blank, which is the same stack with a layer of HfO₂, less this stack's. The learned potential is poor for open 4f shells, so it melted Y in place of Eu, and only the DFT relaxation tells the two apart. There Eu is trivalent, with its 4f electrons held in the core, so their levels are left out of the gap. Our DFT code has no PAW file of Eu, Gd or Yb with 4f in the core, so VASP calculated these cells. The undoped ones are our DFT code's.", "check_against_measurements": "This method missed its check: for six elements, differences between mean shifts were 0.32 V off, where 0.25 was allowed and predicting no change gives 0.44. That supports a large change's direction, and not its size. The other quantities are unchecked. No measured shift was compared for Eu. No measured shift was compared for Pa.", "limits": "There is no silicon channel, gate metal or fixed charge, and the layer was put at the interface by hand. The potentials have no explicit long-range electrostatics. PET-MAD's energies favour large dipoles more than r²SCAN's do, so it probably exaggerates differences between layers. The slab's free faces can set its gap. The melt's height is fixed by an assumed volume for each oxide, which the added thickness mostly repeats.", "note": "This is one small glass. Its step scatters from glass to glass by 0.6 to 1.2 V, depending on the layer, so only the mean of many is a prediction. A state's shares are of its weight inside VASP's PAW spheres, and another division would give other shares.", "zero_of_the_shifts": "The blank only adds HfO₂ to HfO₂, which should shift nothing, yet its vacuum step lies 0.26 ± 0.05 V from that of the stack with no layer, for an unknown cause. So the zero of these shifts is unsure by about that much, and those from the blank were mostly more negative than the measured ones.", "threshold_shift_of_all_cells_V": {"mean": -0.34, "standard_error": 0.055, "cells": 128, "mean_from_the_stack_with_no_layer": -0.075}, "r2SCAN": {"vacuum_step_hafnia_less_silica_eV": -1.482, "slab_gap_eV": 3.213, "highest_filled_state_shares": {"O": 0.95, "Si": 0.0, "Hf": 0.05, "Eu": 0.0, "Pa": 0.0}, "lowest_empty_state_shares": {"O": 0.01, "Si": 0.0, "Hf": 0.0, "Eu": 0.0, "Pa": 0.99}, "threshold_shift_V": -0.208, "largest_force_left_eV_per_angstrom": 0.151, "dopants": {"Eu": {"effective_coordination_number": 5.97, "oxygen_bond_angstrom": 2.338, "share_of_its_oxygens_on_Si": 0.2, "share_of_its_oxygens_on_Hf": 0.4}, "Pa": {"effective_coordination_number": 5.32, "oxygen_bond_angstrom": 2.179, "share_of_its_oxygens_on_Si": 0.36, "share_of_its_oxygens_on_Hf": 0.43}}, "Si_O_Si_bridges": 42, "oxygens_on_one_Si": 12, "O_O_bonds": 0}, "structure_from_the_learned_potentials": {"cell_angstrom": [10.5, 10.5, 30.0], "elements": "O O O O O O O O O Si O O Si Si O Si Si Si O O O O O O O Si O O O O O Si O O O O O O O O O O Si Si Si O Si O O O Si O O O Si Si O O Si Si Si O Si O Si Si O O Si O Si Si O Hf O O O O O O O Hf Hf O O O Hf Hf O Hf O O O Hf Hf O Hf O O O Hf O O O O O O Hf O O O O Hf O O Hf O Hf Hf O O O O Hf O Hf O O O O O Hf O Hf Hf O Hf Hf O Hf O Hf O O O O Eu O Eu O O Pa O O O O Pa O O O O Pa O Pa Pa Pa O O O O", "tags": "10010001001010111010110111011000110111100011001000000010111011111011000022212112122111212112221111111212121121222111112212211211122222122122212211111111111111111111111111", "positions_angstrom": [[1.855, 1.473, 12.806], [7.977, 2.748, 7.075], [0.426, 9.484, 7.657], [2.662, 9.414, 12.934], [2.584, 2.646, 5.947], [4.185, 0.449, 6.408], [9.515, 9.741, 5.47], [1.625, 5.664, 10.11], [2.039, 4.202, 7.974], [7.746, 1.691, 8.27], [0.088, 9.95, 12.896], [6.371, 1.012, 7.813], [2.686, 1.036, 9.691], [0.568, 9.525, 6.031], [5.683, 7.206, 12.893], [5.428, 5.44, 9.819], [1.369, 5.476, 11.71], [9.56, 9.828, 8.445], [6.882, 10.299, 10.009], [1.297, 8.131, 5.533], [8.589, 5.919, 10.402], [4.227, 0.581, 9.835], [8.597, 4.931, 5.833], [7.608, 8.628, 11.778], [7.603, 2.328, 9.742], [8.926, 5.113, 11.783], [0.085, 3.268, 6.445], [6.603, 9.243, 17.125], [6.11, 6.876, 10.218], [8.351, 9.051, 7.689], [9.152, 0.88, 8.275], [5.559, 10.349, 7.066], [2.738, 2.46, 10.467], [4.875, 3.91, 18.821], [2.138, 6.81, 7.709], [1.726, 0.064, 10.638], [9.434, 9.452, 10.016], [6.763, 2.676, 12.287], [7.686, 5.324, 12.797], [9.245, 4.48, 8.417], [2.243, 1.184, 8.1], [7.773, 6.522, 7.784], [9.999, 9.675, 14.472], [0.88, 7.668, 16.164], [9.147, 3.828, 6.909], [1.614, 5.299, 5.65], [2.694, 2.752, 12.068], [8.038, 7.598, 5.448], [1.598, 0.23, 5.698], [6.657, 4.666, 9.044], [1.607, 3.85, 6.455], [4.051, 5.562, 8.967], [10.165, 6.702, 6.813], [6.602, 9.758, 5.927], [7.994, 2.324, 11.314], [1.216, 6.734, 6.374], [9.117, 3.49, 11.543], [0.708, 8.909, 17.138], [5.32, 9.908, 9.804], [2.69, 1.112, 6.53], [6.174, 7.854, 11.517], [1.626, 3.953, 12.194], [8.166, 9.91, 10.941], [5.02, 8.95, 11.074], [1.551, 10.386, 12.292], [8.066, 5.465, 8.965], [5.055, 4.767, 11.229], [8.53, 0.812, 11.689], [8.619, 6.443, 6.412], [5.19, 9.317, 8.298], [2.451, 5.576, 8.722], [8.099, 9.102, 6.078], [5.643, 4.03, 22.735], [4.173, 7.531, 24.122], [2.877, 2.284, 24.497], [4.328, 5.754, 20.591], [5.32, 9.281, 24.548], [4.634, 7.594, 18.886], [7.195, 0.423, 19.023], [8.172, 4.032, 22.545], [9.978, 4.294, 18.686], [6.759, 5.781, 23.026], [1.509, 2.284, 23.022], [4.434, 5.758, 14.531], [9.594, 5.742, 20.727], [2.424, 7.273, 15.725], [1.51, 9.283, 23.02], [0.609, 5.937, 19.278], [0.071, 2.281, 24.549], [3.158, 0.492, 20.409], [1.808, 4.517, 14.753], [2.878, 9.286, 24.495], [2.876, 5.787, 24.496], [4.173, 0.531, 24.125], [8.44, 4.119, 20.326], [4.346, 9.285, 20.732], [3.228, 4.013, 20.405], [1.924, 7.51, 18.99], [9.622, 9.318, 20.683], [1.338, 2.853, 16.763], [5.839, 9.218, 19.222], [2.923, 7.533, 22.538], [1.808, 9.3, 20.864], [5.318, 5.78, 24.548], [7.069, 2.381, 20.805], [8.127, 5.784, 24.502], [9.716, 0.306, 18.573], [5.78, 2.02, 19.243], [0.393, 4.033, 22.736], [7.062, 9.256, 20.912], [0.394, 7.533, 22.735], [0.071, 9.282, 24.548], [9.424, 7.532, 24.128], [9.7, 3.985, 14.776], [9.173, 2.484, 17.028], [5.822, 5.913, 19.153], [8.262, 6.583, 16.062], [0.586, 9.219, 19.107], [4.172, 4.03, 24.126], [8.173, 0.532, 22.543], [9.56, 2.303, 20.31], [8.129, 2.284, 24.503], [8.174, 7.531, 22.544], [5.745, 3.869, 16.785], [1.798, 5.744, 20.929], [6.76, 2.283, 23.028], [0.18, 8.199, 14.787], [1.766, 2.412, 20.703], [0.5, 6.157, 16.849], [2.923, 0.533, 22.539], [5.645, 0.533, 22.736], [9.426, 0.531, 24.126], [0.394, 0.532, 22.732], [1.508, 5.784, 23.022], [3.264, 7.553, 20.456], [5.32, 2.281, 24.552], [6.761, 9.282, 23.025], [8.552, 0.494, 20.459], [5.647, 7.531, 22.735], [9.423, 4.032, 24.129], [8.129, 9.285, 24.501], [8.494, 7.538, 20.475], [2.92, 4.033, 22.541], [0.07, 5.783, 24.55], [4.011, 3.446, 16.058], [7.045, 5.691, 20.87], [0.746, 2.504, 14.66], [4.275, 2.239, 20.66], [8.168, 0.479, 16.869], [10.428, 0.548, 15.236], [1.809, 0.491, 18.861], [3.561, 7.597, 13.762], [3.99, 3.011, 12.958], [8.412, 9.52, 14.957], [10.355, 5.759, 12.19], [6.399, 2.064, 17.274], [8.932, 4.524, 16.485], [7.403, 4.456, 18.515], [2.381, 6.495, 12.443], [9.867, 7.522, 18.985], [7.144, 7.503, 19.014], [6.641, 7.739, 15.705], [5.639, 5.944, 17.04], [0.514, 2.278, 18.601], [5.756, 4.342, 13.184], [2.648, 4.976, 16.381], [2.143, 4.479, 18.691], [4.91, 8.63, 15.075], [6.917, 4.051, 15.206], [4.617, 0.416, 18.9]]}, "structure_after_r2SCAN": {"cell_angstrom": [10.5, 10.5, 30.0], "elements": "O O O O O O O O O Si O O Si Si O Si Si Si O O O O O O O Si O O O O O Si O O O O O O O O O O Si Si Si O Si O O O Si O O O Si Si O O Si Si Si O Si O Si Si O O Si O Si Si O Hf O O O O O O O Hf Hf O O O Hf Hf O Hf O O O Hf Hf O Hf O O O Hf O O O O O O Hf O O O O Hf O O Hf O Hf Hf O O O O Hf O Hf O O O O O Hf O Hf Hf O Hf Hf O Hf O Hf O O O O Eu O Eu O O Pa O O O O Pa O O O O Pa O Pa Pa Pa O O O O", "tags": "10010001001010111010110111011000110111100011001000000010111011111011000022212112122111212112221111111212121121222111112212211211122222122122212211111111111111111111111111", "positions_angstrom": [[1.765, 1.58, 12.754], [7.977, 2.748, 7.075], [0.426, 9.484, 7.657], [2.705, 9.597, 12.912], [2.584, 2.646, 5.947], [4.185, 0.449, 6.408], [9.515, 9.741, 5.47], [1.603, 5.76, 10.079], [2.039, 4.202, 7.974], [7.746, 1.691, 8.27], [0.096, 9.941, 12.749], [6.371, 1.012, 7.813], [2.684, 1.059, 9.673], [0.568, 9.525, 6.031], [5.775, 7.142, 12.828], [5.429, 5.441, 9.801], [1.384, 5.605, 11.681], [9.56, 9.828, 8.445], [6.862, 10.291, 10.025], [1.297, 8.131, 5.533], [8.62, 5.934, 10.382], [4.204, 0.547, 9.875], [8.597, 4.931, 5.833], [7.654, 8.607, 11.736], [7.589, 2.321, 9.754], [8.956, 5.119, 11.756], [0.085, 3.268, 6.445], [6.933, 9.527, 16.973], [6.134, 6.89, 10.138], [8.351, 9.051, 7.689], [9.152, 0.88, 8.275], [5.559, 10.349, 7.066], [2.742, 2.487, 10.432], [5.312, 4.158, 18.676], [2.138, 6.81, 7.709], [1.691, 0.107, 10.591], [9.442, 9.474, 10.017], [6.789, 2.724, 12.338], [7.657, 5.312, 12.691], [9.245, 4.48, 8.417], [2.243, 1.184, 8.1], [7.773, 6.522, 7.784], [9.979, 9.62, 14.261], [1.135, 7.829, 16.018], [9.147, 3.828, 6.909], [1.614, 5.299, 5.65], [2.683, 2.817, 12.021], [8.038, 7.598, 5.448], [1.598, 0.23, 5.698], [6.657, 4.666, 9.044], [1.607, 3.85, 6.455], [4.051, 5.562, 8.967], [10.165, 6.702, 6.813], [6.602, 9.758, 5.927], [7.992, 2.342, 11.32], [1.216, 6.734, 6.374], [9.145, 3.492, 11.518], [1.124, 9.133, 16.93], [5.303, 9.889, 9.814], [2.69, 1.112, 6.53], [6.25, 7.82, 11.454], [1.712, 4.085, 12.098], [8.171, 9.928, 10.929], [5.038, 8.904, 11.1], [1.547, 10.49, 12.226], [8.066, 5.465, 8.965], [5.087, 4.815, 11.245], [8.498, 0.821, 11.711], [8.619, 6.443, 6.412], [5.19, 9.317, 8.298], [2.451, 5.576, 8.722], [8.099, 9.102, 6.078], [6.139, 4.318, 22.524], [4.669, 7.819, 23.911], [3.374, 2.572, 24.286], [4.782, 6.038, 20.381], [5.816, 9.568, 24.337], [5.08, 7.902, 18.728], [7.636, 0.712, 18.888], [8.668, 4.32, 22.334], [10.388, 4.526, 18.54], [7.256, 6.068, 22.815], [2.005, 2.571, 22.811], [4.335, 5.824, 14.327], [10.061, 6.027, 20.534], [2.625, 7.393, 15.465], [2.006, 9.57, 22.809], [1.048, 6.193, 19.08], [0.567, 2.568, 24.338], [3.631, 0.75, 20.218], [1.914, 4.53, 14.613], [3.374, 9.573, 24.284], [3.372, 6.074, 24.285], [4.669, 0.818, 23.914], [8.907, 4.404, 20.156], [4.812, 9.574, 20.552], [3.697, 4.303, 20.204], [2.351, 7.778, 18.807], [10.108, 9.587, 20.476], [1.928, 2.969, 16.64], [6.288, 9.505, 19.045], [3.419, 7.82, 22.327], [2.288, 9.561, 20.664], [5.814, 6.068, 24.337], [7.53, 2.698, 20.627], [8.623, 6.071, 24.29], [10.193, 0.621, 18.425], [6.23, 2.283, 19.125], [0.889, 4.321, 22.525], [7.558, 9.535, 20.716], [0.89, 7.821, 22.524], [0.567, 9.57, 24.337], [9.92, 7.82, 23.917], [9.87, 4.289, 14.62], [9.816, 2.738, 16.715], [6.251, 6.224, 18.977], [8.544, 6.899, 16.054], [1.049, 9.483, 18.905], [4.668, 4.318, 23.915], [8.669, 0.82, 22.332], [10.006, 2.575, 20.158], [8.625, 2.572, 24.292], [8.67, 7.819, 22.332], [6.106, 4.12, 16.692], [2.273, 6.012, 20.715], [7.256, 2.57, 22.817], [0.27, 8.252, 14.708], [2.228, 2.697, 20.483], [0.802, 6.333, 16.739], [3.419, 0.82, 22.328], [6.141, 0.82, 22.525], [9.922, 0.819, 23.915], [0.89, 0.82, 22.521], [2.004, 6.072, 22.811], [3.707, 7.844, 20.257], [5.816, 2.569, 24.341], [7.257, 9.57, 22.814], [9.034, 0.755, 20.284], [6.143, 7.819, 22.524], [9.919, 4.319, 23.918], [8.625, 9.572, 24.29], [8.953, 7.821, 20.276], [3.416, 4.32, 22.33], [0.566, 6.07, 24.339], [4.528, 3.668, 15.696], [7.516, 5.966, 20.663], [0.722, 2.557, 14.762], [4.726, 2.513, 20.495], [8.516, 0.762, 16.717], [10.227, 0.507, 15.093], [2.265, 0.736, 18.698], [3.695, 7.792, 13.557], [4.02, 3.011, 12.875], [8.385, 9.348, 14.559], [10.359, 5.81, 12.176], [6.887, 2.367, 17.154], [9.262, 4.88, 16.374], [7.835, 4.766, 18.301], [2.368, 6.687, 12.382], [10.315, 7.791, 18.8], [7.572, 7.786, 18.842], [6.886, 7.95, 15.564], [5.884, 6.182, 16.899], [1.001, 2.542, 18.492], [5.75, 4.376, 13.19], [2.961, 5.056, 16.092], [2.563, 4.706, 18.489], [5.11, 8.706, 14.909], [7.269, 4.474, 15.178], [5.074, 0.705, 18.727]]}, "run_times": ["melt and quench of 2 cells with the learned potential PET-MAD, 64 runs (170 atoms): 2,748 to 5,863 s each on 4 vCPUs (AMD EPYC, Intel Xeon).", "r²SCAN relaxation in VASP, 128 runs (170 atoms): 1,240 to 6,112 s each on 16 vCPUs (AMD EPYC, Intel Xeon).", "HSE06 single point in VASP, 4 runs (170 atoms): 1,778 to 3,280 s each on 16 vCPUs (AMD EPYC)."]}